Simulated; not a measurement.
{"formula": "ScZrNi", "space_group": "Cm", "property": "electric field gradients and quadrupole couplings", "method": {"name": "r²SCAN", "program": "our DFT code", "known_error": "In our tests on 74 crystals, none a known magnet or with a U, 83 quadrupole couplings lay typically 10% from the measured ones, but small ones can be far off, and in four salts with nearly degenerate d orbitals Fe's Mössbauer splittings were mostly 1.6 to 3 times too large."}, "notes": ["The gradients are for atoms at rest. Vzz is the tensor's principal value of largest size. A coupling is the size of eQVzz/h, for the isotope's tabulated quadrupole moment Q (Stone, IAEA, INDC(NDS)-0833, 2021). A site's number counts its element's sites in the structure's order.", "The gradients are those of the magnetic state, whose order, uneven filling of the orbitals or slight distortion can give a site a gradient or an asymmetry that the structure's symmetry forbids. Where it makes a site's atoms differ, the largest is given. An NQR line leaves out the hyperfine field of that order, which would split it."], "caution": "Some of these results are doubtful; see the notes after them.", "values": {"sites": {"Sc1": {"Vzz_1e21_V_per_m2": 0.76, "asymmetry": 0.48, "Vzz_axis": "along c", "isotope": "45Sc", "quadrupole_coupling_size_MHz": 4.05, "highest_NQR_line_MHz": 0.847}, "Sc2": {"Vzz_1e21_V_per_m2": -1.77, "asymmetry": 0.34, "Vzz_axis": "at 42° to its shortest bond (to Ni)", "isotope": "45Sc", "quadrupole_coupling_size_MHz": 9.4, "highest_NQR_line_MHz": 1.99}, "Zr1": {"Vzz_1e21_V_per_m2": 4.18, "asymmetry": 0.61, "isotope": "91Zr", "quadrupole_coupling_size_MHz": 17.8, "highest_NQR_line_MHz": 5.03}, "Zr2": {"Vzz_1e21_V_per_m2": 0.97, "asymmetry": 0.96, "isotope": "91Zr", "quadrupole_coupling_size_MHz": 4.12, "highest_NQR_line_MHz": 1.1}, "Ni1": {"Vzz_1e21_V_per_m2": -5.11, "asymmetry": 0.46, "isotope": "61Ni", "quadrupole_coupling_size_MHz": 20.0, "highest_NQR_line_MHz": 10.4}, "Ni2": {"Vzz_1e21_V_per_m2": -4.94, "asymmetry": 0.22, "isotope": "61Ni", "quadrupole_coupling_size_MHz": 19.3, "highest_NQR_line_MHz": 9.74}}}, "structure": {"cell": {"a": 11.31, "b": 3.319, "c": 7.419, "beta": 124.89}, "sites": [["Sc", "2a", 0, 0, 0], ["Sc", "2a", 0.4349, 0, 0.317], ["Zr", "2a", 0.1838, 0, 0.7636], ["Zr", "2a", 0.7559, 0, 0.4567], ["Ni", "2a", 0.4608, 0, 0.7004], ["Ni", "2a", 0.7204, 0, 0.062]], "relaxed_in": "r²SCAN", "starting_structure": "a calculated one from the Alexandria database"}, "ground_state": {"method": "r²SCAN", "program": "our DFT code", "energy_above_hull_meV_per_atom": 70, "magnetic_order": "ferromagnetic", "kind_of_order_is_decided_in_this_method": false}, "notes_on_the_results": {"notes": ["The gradient at Ni1 and Ni2 is less sure than the known error says. In our repeats of gradients over 0.3 × 10²¹ V/m² that passed our other checks, our DFT code's and VASP's sizes differed by over a quarter at 17 of 48 sites of Ni and 12 of 44 of Ir, against 4% of all others.", "At Zr1, Zr2, Ni1 and Ni2, a coarser mesh of k-points may change the gradient by up to a quarter, or by 0.04 × 10²¹ V/m² where it is small.", "Where the asymmetry is near 1, Vzz's sign and axis say little.", "The remaining notes are on the crystal's structure and ground state.", "The crystal lies 70 meV per atom above another structure of this formula, one built by analogy with a form of ScNiSn, in space group Pnma.", "The magnetic order is undecided, since a rougher run with opposed spins, which are slight within the atomic spheres, ended near or below parallel spins and wasn't followed up. DFT often gives a metal weak moments that the real one lacks, so this one's may not be real."]}, "run_times": {"this_property": ["Our DFT code, r²SCAN single point with electric field gradients, 2 runs (6 atoms, spin-polarised): 3.0 min (1,728 k-points) and 5.2 min (3,630 k-points) on 16 vCPUs (AMD EPYC)."]}}